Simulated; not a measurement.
{"formula": "PbOsO3", "space_group": "Fd-3m", "property": "dilute substitutional solute", "of": {"solute": "Pd"}, "method": {"name": "r²SCAN supercell, relaxed in a fixed cell and corrected for its strain", "program": "dft", "known_error": "In pure non-magnetic metals, plain r²SCAN missed 22 measured heats of solution by 0.13 eV on average and up to 0.5, 32 changes of volume by 0.6 Å³ and up to 3.8, with transition metals' the worst, and 18 bindings with a vacancy by 0.07 eV and up to 0.2, and all three heats at saturation were 0.3 to 0.7 eV too high; no compound was checked; no magnet was checked in this functional."}, "notes": ["One atom of Pd took the place of one of Pb or Os or O in an antiferromagnetic supercell of 80 atoms that repeats every 10.3 Å, and the atoms were relaxed in the fixed cell. Each of five unlike sites was calculated.", "The values leave out spin–orbit coupling.", "The remaining notes are on the crystal's structure and ground state.", "Without a U, r²SCAN can turn an insulating oxide or halide with moments into a metal.", "The magnetic orders were compared without spin–orbit coupling, which is strong on Os, and can change which is lowest.", "r²SCAN can give a metal moments that are too large, or that the real one lacks, and can choose the wrong order."], "caution": "Some of these results are doubtful; see the notes after them.", "values": {"replaces": "Pb", "heat_of_solution_from_its_element_eV": 0.18, "chemical_potential_of_the_replaced_atom_for_that_heat_from_its_element_eV": -0.82, "heat_of_solution_at_saturation_eV": 0.33, "change_of_volume_Å3_per_solute_atom": -2.4}, "structure": {"origin_choice": 2, "cell": {"a": 10.342}, "sites": [["Pb", "16c", 0, 0, 0], ["Os", "16d", 0.5, 0.5, 0.5], ["O", "48f", 0.4308, 0.125, 0.125]], "relaxed_in": "r²SCAN", "starting_structure": "a calculated one from the Materials Project"}, "ground_state": {"method": "r²SCAN", "program": "dft", "energy_above_hull_meV_per_atom": 71, "magnetic_order": "antiferromagnetic"}, "notes_on_the_results": {"notes": ["Its heat of solution on Pb is 0.18 eV, counted from fcc Pd (space group Fm-3m, ferromagnetic in r²SCAN, unlike the real metal; the moments lower that metal by about 10 meV per Pd atom). By these energies the host lies above a mixture of other phases, and so can't grow in equilibrium. The conditions that those would set stand in for its growth, with a chemical potential, counted from the element at 0 K, of −0.82 eV for Pb. The heat would be 0.75 eV on Os, 3.53 eV on O, 3.59 eV on O and 3.64 eV on O. At saturation the heat on Pb is 0.33 eV, with chemical potentials, counted from the elements at 0 K, of −0.15 eV for Pd and −0.82 eV for Pb, in equilibrium with elemental Os, solid Pb₁₄Os₁₀O₃₉ (structure by analogy), solid Pb₃Os₃O₁₀ (structure by analogy) and solid Pd₃Pb from the Materials Project. That heat depends on how stable solid Pb₁₄Os₁₀O₃₉ and solid Pb₃Os₃O₁₀ really are, for which only a predicted structure was used. The higher the heat at saturation, the less dissolves. The host lies 71 meV per atom above its competing phases of other formulas, and is taken as level with them for the chemical potentials, which is a convention: setting them by the host and some of those phases could move a heat by many times that much.", "With the Pd on Pb, relaxing moves the nearest atoms: 6 O by 0.05 Å outwards on average. The Pd ends 1.33 Å off the site, and as nearest neighbours has 4 O at 2.65 to 3.05 Å and 3 Pb at 2.66 to 2.69 Å. By the cell's stress and the host's bulk modulus, each atom of Pd would shrink the crystal by 2.4 Å³, or 17% of a mean atom's volume. The Pd has next to no moment.", "On Os the Pd would change the volume by +3.4 Å³, has a moment of 0.34 μB, and has 6 O at 2.06 to 2.09 Å. On O it would change the volume by +2.7 Å³, ends 1.87 Å off the site, has next to no moment, and has 4 Pb at 2.54 to 2.87 Å, 2 O at 2.98 Å and 2 Os at 3.02 Å. On O it would change the volume by +2.8 Å³, ends 1.95 Å off the site, has next to no moment, and has 4 Pb at 2.54 to 2.84 Å, 4 O at 2.98 to 3.01 Å and 2 Os at 3.02 Å. On O it would change the volume by +7.7 Å³, ends 1.03 Å off the site, has a moment of 0.11 μB, and has 2 Pb at 2.57 Å, 2 Os at 2.58 Å and 4 O at 2.87 Å.", "No site between the atoms was calculated. Each cell was relaxed again after the Pd had been pushed 0.3 Å off its place, so that no symmetry could hold it. That lowered the cell's energy by 1.20 eV for the lone Pd on Pb, and the results above are for that form. A lower form may still have been missed. Zero-point motion and the entropy of vibrations are left out.", "The remaining notes are on the crystal's structure and ground state.", "In its magnetic order, a distortion shifts atoms by up to 0.06 Å, which is averaged out in the structure that is given."]}, "run_times": {"this_property": ["Choice of a supercell: 3 s on 16 vCPUs (Intel Xeon).", "r²SCAN single point, 21 runs (spin-polarised): from 40 s (40 atoms, 256 k-points) to 21 min (80 atoms, 128 k-points) on 16 vCPUs, summing to 1.9 h.", "r²SCAN relaxation in a fixed cell, 16 runs (80 atoms, 3×3×3 k-mesh, spin-polarised): from 3.9 min (7 steps) to 19 min (16 steps) on 16 vCPUs, summing to 1.9 h.", "Together these used 61 vCPU-hours.", "Its runs, timed or not, include those on the perfect crystal, but not any shared ones behind its elements' energies and its competing phases."]}}